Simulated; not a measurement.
{"formula": "Sn2O(CN2)", "space_group": "Pccn", "property": "point defect", "of": {"defect": "O on N's site"}, "method": {"name": "DD-RSH-CAM supercell at one k-point, with the atoms held where r²SCAN left them after a search in PBEsol, and corrected for its size", "program": "VASP 6.6.1, with our DFT code for the band gap and the permittivities, and pydefect 0.10.1 for the correction"}, "notes": ["Charges from +1 to −1 were calculated, in a supercell of 96 atoms whose images lie 11.1 Å apart. There, at one mean-value k-point, away from Γ, VASP relaxed eleven defect structures with PBEsol, and then, with r²SCAN, the best at each charge that the defect held. A relaxation stops, often at its first step in the second functional, once it is predicted to gain under 4 meV more in the first or 8 meV in the second, and that gain is counted. One that runs out of steps may have up to 50 meV left. The size correction (after Kumagai and Oba) uses a static permittivity of 12 to 69 by axis.", "VASP then ran DD-RSH-CAM on three of the defect's structures and on the perfect cell, with the atoms held. Those are the states that were stable in r²SCAN or might become so, and the hybrid hasn't tested any other charge. The valence-band top is the perfect cell's highest level, moved by r²SCAN's step from its k-point to the true top, and the gap of 2.5 eV is DD-RSH-CAM's by our DFT code. These values leave out spin–orbit coupling, which hardly changes the ground state's gap. DD-RSH-CAM's share of exact exchange falls from 100% at short range to 18% at long range, which is the inverse of the crystal's electronic permittivity, and is half way between at 0.4 Å.", "Only the nearest neighbours are listed, so longer bonds may be left out.", "In our tests on nine oxides of Zn, Cd or main-group metals, DD-RSH-CAM's gap was always wider than the measured one, by 0.7 eV on average. So this gap may be too wide, and levels may lie nearer one edge or both than is given.", "The remaining notes are on the crystal's structure and ground state.", "The gap in r²SCAN is typically 20 to 30% too narrow, by our tests."], "caution": "Some of these results are doubtful; see the notes after them.", "structure": {"cell": {"a": 5.46, "b": 13.506, "c": 5.561}, "sites": [["Sn", "8e", 0.0476, 0.1505, 0.4651], ["C", "4a", 0, 0, 0], ["O", "4c", 0.25, 0.25, 0.2504], ["N", "8e", 0.1231, 0.0665, 0.0874]], "relaxed_in": "r²SCAN", "starting_structure": "a calculated one from the Materials Cloud three-dimensional crystals database, as copied in the data set Massive Atomic Diversity"}, "values": {"host_band_gap_eV": 2.47, "stable_charges": [1, -1], "transition_levels": [{"charges": "+1/-1", "above_valence_band_eV": 1.83, "below_conduction_band_eV": 0.64}]}, "ground_state": {"method": "r²SCAN", "program": "our DFT code", "energy_above_hull_meV_per_atom": 78, "magnetic_order": "none"}, "notes_on_the_results": {"notes": ["As the Fermi level rises through the gap, the defect's charge goes from +1 to −1. (+1/−1) lies 1.83 eV above the valence-band top and 0.64 eV below the conduction-band bottom. It takes more than one electron at once (negative U), and there the charge 0 lies 0.16 eV higher.", "Counting from the valence-band top, the study from r²SCAN's energies, in HSE06's gap of 2.0 eV, has (+1/−1) at 1.41 eV. That puts (+1/−1) 0.59 eV below HSE06's conduction-band bottom.", "At a charge of +1, it has 1 C at 1.21 Å, where N had 1 C at 1.22 Å. At a charge of −1, it has 3 Sn at 2.06 to 2.30 Å, where N had 1 C at 1.22 Å and 1 Sn at 2.23 Å (of which 1 C is now 2.82 Å away), and lies 1.4 Å off the site, and one Sn atom has moved 1.0 Å towards the defect's site.", "At a charge of −1, DD-RSH-CAM leaves a force of 1.9 eV/Å, net of any in the perfect cell, on an atom, so that state might gain up to some tenths of an eV by relaxing."], "on_the_method": {"known_error": "This sort of defect wasn't checked systematically, but donors' levels deeper than 0.1 eV were 0.4 eV from measured ones on average, and anion vacancies' 0.2 eV."}}, "run_times": {"this_property": ["Our DFT code, r²SCAN DFPT permittivity and Born charges with their ground state (24 atoms, 40 k-points, further k-points of its own for the field's response): 41 s on 16 vCPUs (AMD EPYC).", "Our DFT code, RPA@r²SCAN dielectric matrix at one q-point with its ground state (24 atoms, 2 k-points, 1,711 empty bands, 150 eV screening cutoff): 64 s on 16 vCPUs (AMD EPYC).", "Our DFT code, DD-RSH-CAM single point (24 atoms, 24 k-points): 2.4 min on 16 vCPUs (AMD EPYC).", "Our DFT code, DD-RSH-CAM's screened stand-in single point with band energies (24 atoms, 24 k-points, bands at 3 k-points): 3.5 min on 16 vCPUs (AMD EPYC).", "Our DFT code, r²SCAN single point (24 atoms, 24 k-points): 17 s on 4 vCPUs (AMD EPYC).", "Our DFT code, HSE06 single point with band energies (24 atoms, 24 k-points, bands at 3 k-points): 3.6 min on 16 vCPUs (AMD EPYC).", "Our DFT code, r²SCAN single point with band energies (24 atoms, 64 k-points, bands at 4 k-points): 27 s on 4 vCPUs (AMD EPYC).", "Our DFT code, r²SCAN DFPT Γ-point phonons, permittivity and Born charges with their ground state (24 atoms, 40 k-points, further k-points of its own for the field's response): 1.8 min on 16 vCPUs (AMD EPYC).", "Our DFT code, r²SCAN DFPT Γ-point phonons with their ground state (24 atoms, 168 k-points): 3.5 min on 16 vCPUs (AMD EPYC).", "pydefect, finite-size charge corrections, 16 runs: 2 to 4 s each on 4 vCPUs, summing to 46 s.", "Its runs, timed or not, include those on the perfect crystal, and the semilocal search for the defect's structures."]}}